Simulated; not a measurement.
{"formula": "BaSr2Pd2", "space_group": "Cmc2_1", "property": "electric field gradients and quadrupole couplings", "method": {"name": "r²SCAN+rVV10", "program": "our DFT code", "known_error": "In our tests on 74 crystals, 83 quadrupole couplings of various elements lay typically 10% from the measured ones, and within 25% four times in five, though small ones can be far off."}, "notes": ["The gradients are for atoms at rest. Vzz is the tensor's principal value of largest size. A coupling is the size of eQVzz/h, for the isotope's tabulated quadrupole moment Q (Stone, IAEA, INDC(NDS)-0833, 2021). A site's number counts its element's sites in the structure's order."], "caution": "Some of these results are doubtful; see the notes after them.", "values": {"sites": {"Ba": {"Vzz_1e21_V_per_m2": -4.68, "asymmetry": 0.85, "Vzz_axis": "towards a neighbouring Pd", "isotope": "137Ba", "quadrupole_coupling_size_MHz": 26.7, "highest_NQR_line_MHz": 14.9}, "Sr1": {"Vzz_1e21_V_per_m2": -4.09, "asymmetry": 0.83, "isotope": "87Sr", "quadrupole_coupling_size_MHz": 30.2, "highest_NQR_line_MHz": 4.74}, "Sr2": {"Vzz_1e21_V_per_m2": 6.8, "asymmetry": 0.72, "isotope": "87Sr", "quadrupole_coupling_size_MHz": 50.1, "highest_NQR_line_MHz": 8.0}, "Pd1": {"Vzz_1e21_V_per_m2": 5.98, "asymmetry": 0.27, "isotope": "105Pd", "quadrupole_coupling_size_MHz": 95.4, "highest_NQR_line_MHz": 28.2}, "Pd2": {"Vzz_1e21_V_per_m2": 8.02, "asymmetry": 0.29, "isotope": "105Pd", "quadrupole_coupling_size_MHz": 128, "highest_NQR_line_MHz": 37.8}}}, "structure": {"cell": {"a": 4.513, "b": 23.548, "c": 6.345}, "sites": [["Ba", "4a", 0, 0.1072, 0], ["Sr", "4a", 0, 0.2713, 0.2202], ["Sr", "4a", 0, 0.4351, 0.9934], ["Pd", "4a", 0, 0.1539, 0.4954], ["Pd", "4a", 0, 0.3234, 0.7294]], "relaxed_in": "r²SCAN+rVV10", "starting_structure": "a calculated one from the Alexandria database"}, "ground_state": {"method": "r²SCAN+rVV10", "program": "our DFT code", "energy_above_hull_meV_per_atom": 36, "magnetic_order": "none"}, "notes_on_the_results": {"notes": ["The gradient at Pd1 and Pd2 is what is left of large parts that cancel. In our repeats of gradients over 0.3 × 10²¹ V/m² that passed our other checks, our DFT code's and VASP's sizes differed by over a quarter at 3 of 36 sites of Pd and 12 of 55 of Pt.", "At Sr1, Sr2, Pd1 and Pd2, a coarser mesh of k-points may change the gradient by up to a quarter, or by 0.04 × 10²¹ V/m² where it is small.", "Where the asymmetry is near 1, Vzz's sign and axis say little."]}, "run_times": {"this_property": ["Our DFT code, r²SCAN+rVV10 single point with electric field gradients, 2 runs (10 atoms): 25 s (560 k-points) and 44 s (1,188 k-points) on 16 vCPUs (AMD EPYC)."]}}